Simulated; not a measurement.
{"formula": "CaAu7Zn5", "space_group": "Imm2", "property": "relaxed structure and formation energy", "method": {"name": "r²SCAN", "program": "dft", "known_error": "On alloys and other crystals with few anions or none in our tests, it missed measured formation enthalpies by 0.05 eV per atom and volumes by 1.5% on average. Its competing phases and elements may have used any of our builds. Put on one zero, their energies agreed within 0.13 meV per atom in nine of ten, but about one magnetic run in fifty ended in another state."}, "notes": ["A learned potential took the relaxation's first steps, and DFT finished it. No distortion of lower symmetry was looked for, except any that an order of spins or orbitals brings, so the crystal may be unstable against one.", "The values with spin–orbit coupling rest on a further run, with no atom moved. All the others leave it out.", "The hull is built from a list of measured and predicted phases of these elements, in the same method. Most of those were relaxed by a learned potential and then loosely by DFT, which in a few left the potential's cell as it was.", "In our tests the cohesive energies of 22 transition metals missed by 0.4 eV per atom on average, and a compound carries its elements' errors in proportion.", "The states at the Fermi level are averaged over about 0.1 eV.", "A label such as Au1 counts that element's sites, in the structure's order.", "The formation energy is relative to fcc Ca, fcc Au and hcp Zn.", "Our list of phases has no other structure of this formula, so none was compared."], "values": {"formation_energy_eV_per_atom": -0.364, "energy_above_hull_meV_per_atom": 11, "cohesive_energy_eV_per_atom": 2.93, "band_gap_eV": 0.0, "states_at_fermi_level_per_eV_per_atom": 0.29, "unenhanced_sommerfeld_coefficient_mJ_per_K2_per_mol_of_atoms": 0.67, "density_g_per_cm3": 13.06, "volume_Å3_per_atom": 17.07, "magnetic_order": "none", "formation_energy_with_spin_orbit_eV_per_atom": -0.367, "band_gap_with_spin_orbit_eV": 0.0, "states_at_fermi_level_with_spin_orbit_per_eV_per_atom": 0.29, "dimensions_of_bonding": 3, "is_polar": true, "nearest_neighbours_Å": {"Au–Zn": 2.62, "Zn–Zn": 2.62, "Ca–Au": 3.03}, "neighbours": {"Ca": "10 Au at 3.03 to 3.30 Å and 6 Zn (2 at 3.42 and 4 at 3.43 Å)", "Au1": "6 Zn (4 at 2.73 and 2 at 2.78 Å), 7 Au (1 at 2.95, 2 at 3.27 and 4 at 3.40 Å) and 1 Ca at 3.03 Å", "Au2": "4 Zn at 2.83 Å, 9 Au at 2.87 to 3.34 Å and 1 Ca at 3.10 Å", "Au3": "4 Zn at 2.66 Å, 6 Au (2 at 2.83, 2 at 2.87 and 2 at 2.94 Å) and 2 Ca at 3.30 Å [distorted icosahedron]", "Au4": "5 Zn (2 at 2.62, 1 at 2.71 and 2 at 2.72 Å), 5 Au at 2.83 to 3.27 Å and 2 Ca at 3.22 Å", "Au5": "5 Zn (2 at 2.69, 1 at 2.81 and 2 at 2.83 Å), 8 Au (4 at 2.94 to 2.96 and 4 at 3.34 to 3.40 Å) and 1 Ca at 3.14 Å", "Zn1": "4 Zn at 2.68 Å, 6 Au (2 at 2.71, 2 at 2.78 and 2 at 2.81 Å) and 2 Ca at 3.42 Å [distorted icosahedron]", "Zn2": "3 Zn (1 at 2.62, 1 at 2.66 and 1 at 2.68 Å), 7 Au at 2.62 to 2.83 Å and 1 Ca at 3.43 Å"}, "lowest_mixture_of_other_formulas": [{"formula": "CaAu4Zn2", "space_group": "I4/mmm", "share_of_atoms": 0.538, "formation_energy_eV_per_atom": -0.497, "structure_is_by_analogy": true}, {"formula": "AuZn", "space_group": "P2_13", "share_of_atoms": 0.462, "formation_energy_eV_per_atom": -0.232, "structure_is_by_analogy": true}], "energy_above_that_mixture_meV_per_atom": 11}, "structure": {"cell": {"a": 5.286, "b": 9.243, "c": 9.085}, "sites": [["Ca", "2a", 0, 0, 0], ["Au", "2a", 0, 0, 0.3335], ["Au", "2a", 0, 0, 0.6586], ["Au", "2b", 0, 0.5, 0.2819], ["Au", "4d", 0, 0.3025, 0.5198], ["Au", "4d", 0, 0.3401, 0.0027], ["Zn", "2b", 0, 0.5, 0.7396], ["Zn", "8e", 0.248, 0.2501, 0.2627]], "relaxed_in": "r²SCAN", "before_relaxation": {"source": "a calculated one from the Alexandria database", "space_group": "Imm2", "cell": {"a": 5.359, "b": 9.332, "c": 9.202}, "sites": [["Ca", "2a", 0, 0, 0], ["Au", "2a", 0, 0, 0.3326], ["Au", "2a", 0, 0, 0.6585], ["Au", "2b", 0, 0.5, 0.2846], ["Au", "4d", 0, 0.3016, 0.5207], ["Au", "4d", 0, 0.3401, 0.0048], ["Zn", "2b", 0, 0.5, 0.7394], ["Zn", "8e", 0.2487, 0.2509, 0.2641]]}}, "notes_on_the_results": {"notes": ["The AuZn in the mixture lies 10 meV per atom below a measured form, which is in space group Pm-3m (COD 1510322).", "The relaxed crystal is itself among the listed phases, one from Alexandria.", "No lower state came from starting with parallel spins."]}, "run_times": {"relaxation_and_ground_state": ["The learned potential PET-MAD, first guess at the structure, which DFT may not use (13 atoms): 10 s on 4 vCPUs (Intel Xeon).", "r²SCAN single point, 4 runs (13 atoms): from 17 s (45 k-points, spin-polarised) to 33 s (160 k-points, spin-polarised, light settings) on 4 vCPUs (AMD EPYC), summing to 1.7 min.", "r²SCAN single point (13 atoms, 384 k-points): 14 s on 16 vCPUs (AMD EPYC).", "r²SCAN relaxation, 2 runs (13 atoms): 17 s (160 k-points, 6 steps) and 30 s (384 k-points, 4 steps) on 16 vCPUs (AMD EPYC).", "r²SCAN single point with band energies (13 atoms, 256 k-points, bands at 228 k-points): 33 s on 16 vCPUs (AMD EPYC).", "r²SCAN single point with density of states (13 atoms, 144 k-points, 1,152-point k-mesh for the density of states): 26 s on 16 vCPUs (AMD EPYC).", "r²SCAN+SOC single point with density of states (13 atoms, 144 k-points, 1,152-point k-mesh for the density of states): 1.7 min on 16 vCPUs (AMD EPYC).", "Together these used 66 vCPU-minutes."]}}